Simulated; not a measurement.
{"fragment": "tmeda", "formula": "C6H16N2", "abbreviations": {"tmeda": "tetramethylethylenediamine, C6H16N2"}, "face": "Ni(111)", "about": "Part of a network of reactions for the thermal atomic layer deposition of Ni on itself. The slab was cut from the crystal at rev-vdW-DF2's lattice (a = 3.497 Å), and is 6.1 Å thick, with its lowest 50% of atoms held. It's a magnet in rev-vdW-DF2, with up to 0.7 μB on an atom, and the learned potentials that proposed its structures take no spin. In rev-vdW-DF2's tests of this slab with Cl, CO and an adatom, a finer k-mesh than the energies' moved an energy of adsorption by up to 0.01 eV (0.8%), a wider cell (where the site was the same) by 0.007 eV (0.4%), and more held layers by 0.01 eV (0.6%), where the percentages are of those energies' mean size. r²SCAN+rVV10 makes the clean slab a stronger magnet than rev-vdW-DF2 does (0.81 μB an atom against 0.65), and can stand apart on it: counted from CH₄ and H₂, it puts a C atom 0.48 eV higher, against at most 0.13 on the pure metals without spin.", "method": "Plane-wave PAW DFT. rev-vdW-DF2 made the structures and vibrations, from starts that learned potentials proposed, and r²SCAN+rVV10, optB88-vdW and RPBE are single points on those structures. optB88-vdW is close kin to rev-vdW-DF2, so their agreement shows little, and RPBE has no dispersion, so it binds large fragments too weakly. A star marks what is adsorbed. Each fragment is alone in its cell on a clean face, where a film that grows is crowded and rough. Energies are electronic, with no zero-point energy unless they say so. The slab is Ni64, with its lowest 32 atoms held, in a cell of 0.85 nm² by 22.5 Å, with a dipole correction. Its k-mesh is 2×2 shifted for structures and 3×3 shifted for energies, which are extrapolated from a Gaussian smearing of 0.2 eV. Each energy had a search for lower electronic states. rev-vdW-DF2's also tested for a magnet, and the other methods have spin only where it found one. Free molecules and solids were relaxed in rev-vdW-DF2 too, in cells and meshes of their own, and each method has one cutoff for them and the slab. Atoms count as bonded within 1.22 times the sum of their covalent radii plus 0.1 Å, and hollows of different stacking aren't told apart. Wavenumbers are with the slab held still, so by the reduced mass the stretch of a bond to one of its atoms is too low, by up to about half where that atom is much the lighter.", "search": "The learned potential PET-MAD relaxed 112 starts, which were made by docking it at random sites. It then tried 96 changes to the lowest. Another learned potential relaxed 144 more starts. DFT relaxed 3 of the proposed structures.", "known_errors": ["Against 9 binding energies of H, O and small molecules on Ru, Rh and Ir, derived from measurements, the mean absolute error was 0.33 eV (29% of the mean size) in rev-vdW-DF2, 0.49 (43%) in r²SCAN+rVV10, 0.33 (29%) in optB88-vdW and 0.29 (25%) in RPBE. In rev-vdW-DF2, all of them were too strong. RPBE's error is mostly that of NH₃ and two alkanes, which it binds too weakly or not at all. In rev-vdW-DF2, 7 differences between them of over 0.2 eV (0.61 on average) were 25% off, and 100% had the right sign. So rev-vdW-DF2 missed our pass mark (0.2 eV and 25%, with differences under 50% off and 85% right in sign). Trends between faces are barely tested. No measured case had a halogen, a precursor or a large ligand, or was on Mo or a compound.", "A random 75 early fragments were searched again, about three times as hard and from another seed. In rev-vdW-DF2 that found a state over 0.1 eV lower (3% of a mean formation energy) in 6 of them, by at most 0.8 eV. The larger ones among them had had about 50 to 65 starts on PET-MAD, where later ones have 112."], "adsorption_energy_eV": {"reaction": "tmeda(g) → tmeda*", "rev-vdW-DF2": -1.58, "r²SCAN+rVV10": -1.92, "optB88-vdW": -1.74, "RPBE": 0.47, "range": "2.39 eV, 167% of their mean size (0.34 eV without RPBE)", "signs": "differ, but only by RPBE's"}, "formation_energy_eV": {"reaction": "6 CH4(g) + 2 NH3(g) → tmeda* + 7 H2(g)", "rev-vdW-DF2": 4.16, "r²SCAN+rVV10": 4.56, "optB88-vdW": 3.97, "RPBE": 7.63, "range": "3.66 eV, 72% of their mean size (0.59 eV without RPBE)", "signs": "agree"}, "desorption": {"about": "Whole, by detailed balance with an ideal gas, assuming that every collision sticks with no barrier, on 15 sites a nm². It may react sooner. The adsorbate's atoms vibrate harmonically on a rigid slab, with imaginary modes and those under 50 cm⁻¹ raised to that, which understates the entropy of what is loosely bound.", "°C": [200, 300, 400], "rev-vdW-DF2_zero_point_change_on_adsorbing_eV": 0.05, "free_energy_of_adsorption_at_10_Pa_eV": {"rev-vdW-DF2": [-0.07, 0.24, 0.54], "r²SCAN+rVV10": [-0.4, -0.1, 0.2], "optB88-vdW": [-0.22, 0.08, 0.38]}, "log10_rate_constant_per_s": {"rev-vdW-DF2": [3.2, 5.9, 7.9], "r²SCAN+rVV10": [-0.4, 3.0, 5.3], "optB88-vdW": [1.5, 4.5, 6.7], "range": [3.6, 2.9, 2.6]}, "unbound_at_this_structure_or_too_weakly_bound_for_a_rate_in": ["RPBE"]}, "in_rev-vdW-DF2": {"bonded": "N to 1 Ni (×2)", "bonds_to_the_slab_Å": {"N5–Ni(s)": [2.17], "N16–Ni(s)": [2.17]}, "own_bonds_Å": {"C1–N5": 1.48, "N5–C6": 1.48, "N5–C10": 1.5, "C10–C13": 1.53, "C13–N16": 1.5, "N16–C17": 1.48, "N16–C21": 1.48}, "bader_charge_e": 0.08, "bader_charges_e": {"C1": 0.29, "N5": -0.9, "C6": 0.28, "C10": 0.28, "C13": 0.28, "N16": -0.9, "C17": 0.28, "C21": 0.29}, "work_function_eV": {"clean": 5.33, "with_it": 3.28}, "d_band_centre_of_the_bonded_atoms_when_clean_eV": -1.46, "moment_of_the_cell_μB": {"clean": 41.45, "with_it": 41.04}, "largest_move_of_a_slab_atom_Å": 0.23, "wavenumbers_cm-1": "74 76 78 143 148 158 189 206 207 259 285 298 311 342 343 346 431 444 451 484 511 773 796 848 958 962 999 1006 1028 1056 1074 1087 1117 1129 1154 1161 1213 1215 1254 1275 1327 1364 1375 1382 1401 1403 1405 1409 1412 1416 1419 1426 1432 1433 1443 1449 2794 2801 2851 2854 2861 2867 2868 2884 2947 2948 2986 2986 2989 2990 3021 3023", "poses_and_their_eV_above_it_on_the_structures_mesh": [["N to 1 Ni (×2)", 0.0], ["N to 1 Ni", 0.15], ["N to 1 Ni (×2)", 0.25]], "structure_Å": "C1 0.00 0.00 3.05; H2 1.01 -0.34 2.79; H3 -0.11 1.03 2.68; H4 -0.13 -0.03 4.15; N5 -0.98 -0.90 2.39; C6 -0.70 -2.28 2.86; H7 0.30 -2.58 2.52; H8 -1.44 -2.97 2.43; H9 -0.75 -2.32 3.96; C10 -2.38 -0.58 2.79; H11 -2.54 -0.99 3.81; H12 -3.04 -1.15 2.10; C13 -2.74 0.91 2.79; H14 -2.08 1.47 2.09; H15 -2.57 1.32 3.80; N16 -4.14 1.22 2.39; C17 -4.41 2.60 2.86; H18 -3.67 3.29 2.43; H19 -5.42 2.91 2.52; H20 -4.36 2.65 3.97; C21 -5.12 0.33 3.06; H22 -4.98 0.35 4.16; H23 -6.13 0.67 2.80; H24 -5.01 -0.70 2.69; Ni(s) -0.74 -0.89 0.23; Ni(s) -4.40 1.22 0.23"}, "run_times": ["a search for a fragment's poses with the learned potential PET-MAD (88 atoms): 640 s on 16 vCPUs (AMD EPYC).", "relaxations with a learned potential, and not DFT (88 atoms): 20 s on one shared H100.", "rev-vdW-DF2 relaxation of a slab, 4 runs (64 to 88 atoms): 78 to 567 s each on 16 vCPUs (AMD EPYC, Intel Xeon).", "rev-vdW-DF2 single point on a slab, with a search for lower electronic states, 3 runs (64 to 88 atoms): 145 to 255 s each on 16 vCPUs (AMD EPYC, Intel Xeon).", "r²SCAN+rVV10 single point on a slab, with a search for lower electronic states, 2 runs (64 to 88 atoms): 327 to 550 s each on 16 vCPUs (AMD EPYC, Intel Xeon).", "optB88-vdW single point on a slab, with a search for lower electronic states, 2 runs (64 to 88 atoms): 158 to 204 s each on 16 vCPUs (AMD EPYC).", "RPBE single point on a slab, with a search for lower electronic states, 2 runs (64 to 88 atoms): 316 to 857 s each on 16 vCPUs (Intel Xeon).", "rev-vdW-DF2 force constants of an adsorbate by finite differences in the DFT code, 4 runs (88 atoms): 897 to 2,256 s each on 16 vCPUs (AMD EPYC, Intel Xeon)."]}